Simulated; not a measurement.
{"formula": "Cs2BaSnO4", "space_group": "I-4", "property": "Bader charges", "method": {"name": "r²SCAN+rVV10, with Bader's analysis of the density", "program": "our DFT code", "known_error": "In our tests on over 100 crystals, our DFT code's and VASP's mean charges of an element differed by 0.01 e in the median, and by about 0.3 e at most, in perchlorates, where our DFT code's match a calculation with all the electrons."}, "notes": ["A Bader charge is not an oxidation state: in a salt it's usually smaller, and in an alloy it also counts how the atoms share the space.", "Our own script averages the atoms' charges, and gives any maximum of the density on a bond between two like atoms of a non-metal or metalloid to those atoms.", "The values leave out spin–orbit coupling.", "The remaining notes are on the crystal's structure and ground state.", "The gap in r²SCAN+rVV10 is typically 20 to 30% too narrow, by our tests."], "values": {"mean_charges_e": {"Cs": 0.83, "Ba": 1.54, "Sn": 2.29, "O": -1.37}, "mean_basin_volumes_Å3": {"Cs": 35.2, "Ba": 27.4, "Sn": 14.7, "O": 19.4}}, "structure": {"cell": {"a": 6.701, "c": 8.474}, "sites": [["Cs", "2a", 0, 0, 0], ["Cs", "2c", 0, 0.5, 0.25], ["Ba", "2b", 0, 0, 0.5], ["Sn", "2d", 0, 0.5, 0.75], ["O", "8g", 0.1525, 0.2993, 0.6309]], "relaxed_in": "r²SCAN+rVV10", "starting_structure": "a calculated one from the Alexandria database"}, "ground_state": {"method": "r²SCAN+rVV10", "program": "our DFT code", "energy_above_hull_meV_per_atom": 100, "magnetic_order": "none"}, "run_times": {"this_property": ["Our DFT code, r²SCAN+rVV10 single point with Bader charges (8 atoms, 192 k-points): 39 s on 4 vCPUs (Intel Xeon)."]}}